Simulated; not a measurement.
{"film": "amorphous In–Ga–Zn oxide (In:Ga:Zn = 5:1:6)", "defect": "one added O", "series": "Added O atoms in amorphous In–Ga–Zn oxide (In:Ga:Zn = 5:1:6), from site to site", "method": "Plane-wave PAW DFT in our DFT code, at the one k-point (¼, ¼, ¼) and at the film's own fixed lattice. r²SCAN found the structures, with the middle of a smooth cutoff at 330 eV in the searches and then at 540 eV. HSE06, DD-PBE0 and HISS are single points at those structures, at 510 eV. DD-PBE0 has 1/ε∞ = 0.256 of exact exchange, by the film's calculated ε∞, and HISS is a double range-separated hybrid. An even number of electrons was relaxed without spin, and then tested for a lower magnetic state in r²SCAN, but in the hybrids only at a peroxide's saddles with a narrow gap. \"HSE06, relaxed\" is no single point, but has each structure converged again in HSE06. At each charge DFT relaxed starting structures about the site. Where a first round of those gave a form of the wanted sort, with an even number of electrons, a learned potential proposed more. The lowest form of that sort was taken, which needn't be the lowest in the cell. Where hops were searched, it then settled, step by step, into any lower minimum that it reaches with its charge kept, either over less than 0.2 eV or, if that minimum is no hop away, by a way no higher than its lowest hop. The film wasn't annealed about it. At −2 the added O is an oxide ion like the rest, and is taken to be the one that is left over when all O are matched to the perfect film's sites by the least movement. At 0 two O are bonded, as a peroxide. The first starts lay within about 3.5 Å of the chosen O, and were followed wherever they relaxed to. The charge −1, which has one hole within 4.2 Å of the added O, was searched from their forms. A single hole counts as trapped if two atoms have at least 0.45 of its spin in r²SCAN, by Hirshfeld's moments. r²SCAN tends to spread a hole, and to distort the film too little about it. It may find none where a hybrid would, and the hybrids' single points may bind one too weakly. That, or a missed form, would make the correlation energy U too low. So a hole was also relaxed in HSE06 directly, with the metals pushed back from one O near the defect, and the spin set there. It began from r²SCAN's lowest minimum, or from the form with no hole, and r²SCAN's starts may include its result. In \"HSE06, relaxed\", levels and comparisons between sites take the lower of the two forms, unless that hole went over 4.2 Å away. Where it's over 0.1 eV the lower, those comparisons leave out the other methods' values that involve this charge, as a film's means always do. They leave out those values in every method where HSE06's hole didn't stay at the defect, and r²SCAN's lies over 0.2 eV above one that spread or went elsewhere. A formation energy has the Fermi level at the same method's conduction edge, counts O from ½O₂ at rest, and has Kumagai and Oba's correction for a charge's images. A level (q/q′) is the Fermi level at which those charges' lowest forms tie. Unless they say otherwise, levels are counted from the same method's conduction edge in the perfect cell, with its atoms at rest, so a positive one is in the band. The valence edge is that cell's highest filled level, and a level under it means that the holes would rather be in the band. Two charges' forms may lie at different places, and what is calculated from both then includes the energy of that move. The edges are from a 2×2×2 mesh through Γ. Electrons that spread over more than a quarter of the atoms are the band's, and give no value. Atoms' charges and spins, lengths and harmonic wavenumbers are r²SCAN's, the last with all but the defect's own atoms held. A free energy adds the ideal gases, those atoms' modes and an O₂'s spin states, less the chosen O's three modes for each O of the film that those atoms include or replace, and no other change in the film's vibrations or edges. To see whether the glass itself had relaxed, each of r²SCAN's forms was undone and relaxed, which can miss a gain. A form one hop away wasn't, and may include one. It's the end of a hop that was recorded, and others may end lower. In, Ga and Zn count as bonded to O, F or N within 2.65, 2.35 and 2.5 Å, and to Cl within 0.35 more. Two anions are bonded within 2.1 Å, or 2.3 with Cl. A metal's count of O leaves out an added O₂. Its bond to O is broken or made if it passes that length by 0.15 Å on both sides. Coordinates are in Å from the middle of the defect's anions, or from the O that has most of a lone hole, as are a form's distances to the chosen site and to other forms. The film's change leaves out any atom that is added or taken out, with its bonds.", "film's_making": "The film is modelled by 7 cubic, periodic and stoichiometric cells of 162 atoms, with no surface and no hydrogen of their own. A learned potential cooled each from a melt, at 10 K/ps from 1,900 to 700 K, at no pressure. 1 more of this film's cells was dropped for beginning to crystallise. r²SCAN relaxed the cells to zero pressure, though a cube keeps a shear stress of about 1 GPa, and aged them: it put a vacancy (neutral, and +2) or a proton at each O, or a hydride beside each metal atom, relaxed, undid that and relaxed again, and kept any form that was over 0.04 eV lower with no O–O or metal–metal bond. A wider search can still find lower ones. A sputtered or ALD film isn't made so, and its structure may differ.", "known_errors": "At 30 sites of ten such defects in three compositions, r²SCAN's search was repeated with up to twice the starts and other random shakes. Of their 55 forms, 51 kept their energy within 0.05 eV. The other four differed by 0.3 to 0.5 eV (20 to 35% of r²SCAN's mean gap), two each way, so a search can miss a lower form. In cells four times as large, relaxed again in r²SCAN at the lower cutoff and with no new search, 55 formation energies moved by 0.13 eV, and 39 levels by 0.12 (root mean squares; both about 9% of that gap). Those of charged added O, of two holes and of two trapped electrons moved by up to 0.5. At the same structures, 16 r²SCAN levels differed in VASP by 0.04 eV, and 47 formation energies by 0.08 (root mean squares; 3 and 6% of that gap). From each method's conduction edge, 27 two-electron levels of added O, and of N, F or Cl in an O's place, lay on average 0.60 eV higher in r²SCAN than in the RPA with G₀W₀'s edge, and 0.42 higher in HSE06 (20 and 14% of G₀W₀'s gap). DD-PBE0's and HISS's differed from the RPA's by 2 and 4% of it (root mean squares).", "lab_check": "No energy or level of this defect in an amorphous film was compared with a measurement, so those and their trends with composition are unchecked. We found no sound measured energy of a peroxide of In, Ga or Zn. In crystals, the enthalpies of making Li₂O₂, SrO₂ and BaO₂ from their metals' oxides and O₂ were compared with measured ones, at 298 K and with r²SCAN's harmonic modes. HSE06's were too high by 0.29 eV for each added O (a root mean square; 49% of their size), which misses our bar of 0.2 eV, DD-PBE0's by 49%, HISS's by 41% and r²SCAN's by 27%. HSE06's changes between metals were off by 17% of the measured changes, within our bar of 50%. HSE06's gap of amorphous InGaZnO₄ is 21% under measured ones, and DD-PBE0's and HISS's are 8 to 9% over.", "cell": {"atoms": "In30 Ga6 Zn36 O90", "side_Å": 12.75, "film's_density_g/cm³": 6.14}, "site": "cell 6, site 130, an O that was chosen at random, apart from its cell's others", "cell's_gap_eV": {"r²SCAN": 1.11, "HSE06": 2.22, "DD-PBE0": 2.97, "HISS": 3.1, "HSE06, relaxed": 2.29}, "calculated_static_permittivity_in_the_correction": 13.6, "charges": [{"charge": "0", "starting_structures": "51", "it_is": "a peroxide ion", "bonds": ["O–O at 1.500 Å"], "its_anions": [{"atom": "O", "its_metals_(and_how_many_O_each_has)": "In at 2.20 Å (5 O), In at 2.28 Å (6 O), In at 2.55 Å (6 O)", "Bader_charge_e": -0.75}, {"atom": "O", "its_metals_(and_how_many_O_each_has)": "In at 2.23 Å (6 O), In at 2.28 Å (6 O), Zn at 2.40 Å (5 O)", "Bader_charge_e": -0.72}], "from_the_chosen_site_Å": 3.43, "film's_change": {"furthest_move": "O by 0.73 Å", "move_over_0.5_Å": "1 O", "bonds_broken": "1 In–O and 1 Zn–O", "bonds_made": "2 In–O and 1 Zn–O"}, "atoms_within_3.5_Å_xyz": "O 0.48 -0.57 0.11; O -0.48 0.57 -0.11; In 1.43 1.80 0.06; In 0.62 -0.76 2.29; In -2.26 -0.46 -0.98; O 1.00 1.39 2.13; In -0.03 -2.75 -0.30; Zn -0.92 2.11 -1.89; O -0.95 -1.98 -2.01; O -2.21 -2.01 0.50; O 0.90 -2.68 1.54; O 3.13 0.67 -0.38; O 0.95 2.43 -1.91; O -1.74 0.54 -2.70; O 1.59 -0.43 -2.95; In 2.95 -1.15 -1.41; O -3.42 0.60 0.45", "its_own_atoms'_wavenumbers_cm⁻¹": [846, 423, 384, 303, 244, 170], "formation_energy_eV": {"r²SCAN": 0.58, "HSE06": 0.78, "DD-PBE0": 0.77, "HISS": 0.71, "HSE06, relaxed": 0.78}, "to_add_for_a_free_energy_eV": {"against": "0.2 bar of O₂"}}, {"charge": "−1", "starting_structures": "9, of which 8 spread the hole over many atoms", "its_anions": [{"atom": "O", "its_metals_(and_how_many_O_each_has)": "Zn at 2.14 Å (5 O), In at 2.16 Å (6 O), In at 2.17 Å (6 O)", "Bader_charge_e": -0.96, "spin": 0.58}], "atoms_with_at_least_0.1_of_the_hole's_spin": [{"atom": "O", "its_metals_(and_how_many_O_each_has)": "Zn at 2.14 Å (5 O), In at 2.16 Å (6 O), In at 2.17 Å (6 O)", "Bader_charge_e": -0.96, "spin": 0.58, "is_the_defect's_own_atom": true}, {"atom": "O", "its_metals_(and_how_many_O_each_has)": "In at 2.18 Å (5 O), In at 2.22 Å (6 O), In at 2.37 Å (6 O), In at 2.40 Å (6 O)", "Bader_charge_e": -1.14, "spin": 0.32, "from_the_first_Å": 2.28, "is_the_defect's_own_atom": false}], "from_the_chosen_site_Å": 2.71, "film's_change": {"furthest_move": "O by 1.12 Å", "move_over_0.5_Å": "1 O", "bonds_broken": "1 In–O", "bonds_made": "2 In–O"}, "atoms_within_3.5_Å_xyz": "O 0.00 0.00 0.00; Zn -0.28 1.18 -1.76; In -1.49 -1.33 -0.82; In 2.06 0.71 0.05; O 1.58 -1.65 0.05; O -1.19 2.40 -0.49; O 1.72 0.40 2.18; O -1.07 -0.42 -2.64; O -2.85 -0.26 0.37; O 1.62 1.48 -1.94; In 1.32 -1.73 2.21; Zn -2.60 1.59 0.60; O -1.52 -2.94 0.57; O -1.68 1.82 2.36", "formation_energy_eV": {"r²SCAN": 0.55, "HSE06": 0.82, "DD-PBE0": 0.49, "HISS": 0.4, "HSE06, relaxed": 0.79}, "of_which_the_images'_correction_in_r²SCAN_eV": 0.09, "the_hole_as_it_relaxed_in_HSE06_directly,_with_that_method's_lengths_and_spins": {"its_anions": [{"atom": "O", "its_metals_(and_how_many_O_each_has)": "In at 2.22 Å (6 O), In at 2.30 Å (5 O), In at 2.32 Å (6 O)", "spin": 0.71}], "atoms_with_at_least_0.1_of_the_hole's_spin": [{"atom": "O", "its_metals_(and_how_many_O_each_has)": "In at 2.22 Å (6 O), In at 2.30 Å (5 O), In at 2.32 Å (6 O)", "spin": 0.71, "is_the_defect's_own_atom": true}, {"atom": "O", "its_metals_(and_how_many_O_each_has)": "In at 2.14 Å (6 O), In at 2.18 Å (5 O), In at 2.31 Å (6 O), In at 2.40 Å (6 O)", "spin": 0.15, "from_the_first_Å": 2.4, "is_the_defect's_own_atom": false}], "from_the_chosen_site_Å": 2.76, "from_the_other_charges'_forms_Å": {"0": 1.9, "−2": 0.3}, "film's_change": {"furthest_move": "O by 0.82 Å", "move_over_0.5_Å": "2 O, 1 Ga, 2 Zn and 1 In", "bonds_broken": "2 In–O, 1 Ga–O and 3 Zn–O", "bonds_made": "1 In–O, 1 Ga–O and 2 Zn–O"}, "formation_energy_eV": {"HSE06, relaxed": 0.73}, "notes": ["This is from a second start. From the first, which isn't counted, the hole went to an O 7.2 Å away, where it lies 0.20 eV higher."]}}, {"charge": "−2", "starting_structures": "39", "it_is": "an oxide ion", "its_anions": [{"atom": "O", "its_metals_(and_how_many_O_each_has)": "Zn at 2.00 Å (4 O), In at 2.16 Å (5 O), In at 2.17 Å (6 O), In at 2.26 Å (5 O)", "Bader_charge_e": -1.29}], "from_the_chosen_site_Å": 2.97, "film's_change": {"furthest_move": "Zn by 0.93 Å", "move_over_0.5_Å": "3 Zn, 2 O, 1 Ga and 2 In", "bonds_broken": "2 In–O, 1 Ga–O and 4 Zn–O", "bonds_made": "1 In–O, 1 Ga–O and 2 Zn–O"}, "atoms_within_3.5_Å_xyz": "O 0.00 0.00 0.00; Zn -0.11 1.98 -0.29; In 0.29 0.41 2.10; In 2.01 -0.33 -0.75; In -0.98 -1.85 -0.87; O -1.54 1.38 -1.49; O 2.05 -0.70 1.46; O 1.04 -2.45 -0.57; Zn -2.64 0.83 0.07; O -1.78 0.95 2.01; Zn -0.58 0.22 -2.80; O 1.05 2.26 1.55; O -2.76 -1.09 -0.08; O 1.32 0.31 -2.69; O 2.92 1.67 -0.70; In 1.37 -2.75 1.60", "its_own_atoms'_wavenumbers_cm⁻¹": [488, 465, 383], "formation_energy_eV": {"r²SCAN": -0.42, "HSE06": -0.62, "DD-PBE0": -1.29, "HISS": -1.71, "HSE06, relaxed": -0.68}, "of_which_the_images'_correction_in_r²SCAN_eV": 0.25, "to_add_for_a_free_energy_eV": {"against": "0.2 bar of O₂"}}], "between_the_charges'_forms_in_r²SCAN_Å": {"0 and −1": 1.2, "0 and −2": 2.2, "−1 and −2": 1.2}, "levels_from_the_conduction_edge_eV": {"(0/−2)": {"r²SCAN": -0.5, "HSE06": -0.7, "DD-PBE0": -1.03, "HISS": -1.21, "HSE06, relaxed": -0.73}, "(0/−1)": {"r²SCAN": -0.03, "HSE06": 0.04, "DD-PBE0": -0.29, "HISS": -0.32, "HSE06, relaxed": -0.05}, "(−1/−2)": {"r²SCAN": -0.97, "HSE06": -1.44, "DD-PBE0": -1.78, "HISS": -2.11, "HSE06, relaxed": -1.41}}, "those_levels_over_the_valence_edge_eV": {"(0/−2)": {"r²SCAN": 0.61, "HSE06": 1.52, "DD-PBE0": 1.93, "HISS": 1.89, "HSE06, relaxed": 1.55}, "(0/−1)": {"r²SCAN": 1.08, "HSE06": 2.26, "DD-PBE0": 2.68, "HISS": 2.78, "HSE06, relaxed": 2.24}, "(−1/−2)": {"r²SCAN": 0.14, "HSE06": 0.78, "DD-PBE0": 1.19, "HISS": 0.99, "HSE06, relaxed": 0.87}}, "correlation_energy_U,_the_second_electron's_level_less_the_first's_eV": {"r²SCAN": -0.94, "HSE06": -1.48, "DD-PBE0": -1.5, "HISS": -1.79, "HSE06, relaxed": -1.37}, "stablest_of_these_charges_at_the_conduction_edge,_before_any_hop": {"r²SCAN": "−2", "HSE06": "−2", "DD-PBE0": "−2", "HISS": "−2", "HSE06, relaxed": "−2"}, "those_methods_agree_on_it": true, "notes": ["At charge −2, the film doesn't go back once the defect is undone, but in r²SCAN stays 0.09 eV over where it began."], "note_on_the_runs": "A run of rough relaxations has up to four, with the time of all and the steps of the longest.", "run_times": ["rough r²SCAN relaxations of a search, in our DFT code, 37 runs (162 to 163 atoms): 116 to 1,989 s each on 4 vCPUs (AMD EPYC, Intel Xeon).", "relaxations with a learned potential, and not DFT, 2 runs (163 atoms): 6 to 7 s each on one shared H100.", "r²SCAN relaxation and single point, in our DFT code, 5 runs (162 to 163 atoms): 205 to 401 s each on 8 vCPUs (AMD EPYC).", "single points in HSE06, DD-PBE0, HISS, with the search for lower states, in our DFT code, 3 runs (163 atoms): 37 to 112 s each on one H100.", "HSE06 relaxation and single point, in our DFT code, 5 runs (163 atoms): 24 to 98 s each on one H100.", "r²SCAN force constants by finite differences, in our DFT code, 3 runs (162 to 163 atoms): 194 to 517 s each on 8 vCPUs (AMD EPYC, Intel Xeon).", "the molecule O₂ in each method, in our DFT code (2 atoms): 66 s on one H200.", "rough r²SCAN relaxations of a search, in our DFT code (162 atoms): 48 s on 8 vCPUs (AMD EPYC).", "single points in HSE06, DD-PBE0, HISS, with the search for lower states, in our DFT code (162 atoms): 60 s on one H200.", "HSE06 relaxation and single point, in our DFT code (162 atoms): 27 s on one H200.", "single points in r²SCAN, HSE06, DD-PBE0, HISS, with the search for lower states, in our DFT code (162 atoms): 116 s on one H200.", "single points in HSE06, with the search for lower states, in our DFT code (162 atoms): 39 s on one H200."]}